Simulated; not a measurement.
{"formula": "ZrPd7Ga2", "space_group": "I4/mmm", "property": "Bader charges", "method": {"name": "r²SCAN, with Bader's analysis of the density", "program": "our DFT code", "known_error": "In our tests on over 100 crystals, our DFT code's and VASP's mean charges of an element differed by 0.01 e in the median, and by about 0.3 e at most, in perchlorates, where our DFT code's match a calculation with all the electrons."}, "notes": ["Sites are numbered by element in the order of the structure's list, and are given only where an element's atoms differ by 0.05 e or more.", "A Bader charge is not an oxidation state: in a salt it's usually smaller, and in an alloy it also counts how the atoms share the space.", "Our own script averages the atoms' charges, and gives any maximum of the density on a bond between two like atoms of a non-metal or metalloid to those atoms.", "Electrons between the atoms, as in an electride, count as an atom's unless the density has a maximum there."], "structure": {"cell": {"a": 4.041, "c": 19.812}, "sites": [["Zr", "2a", 0, 0, 0], ["Pd", "2b", 0, 0, 0.5], ["Pd", "4d", 0, 0.5, 0.25], ["Pd", "8g", 0, 0.5, 0.099], ["Ga", "4e", 0, 0, 0.3248]], "relaxed_in": "r²SCAN", "starting_structure": "a calculated one from the Alexandria database"}, "values": {"mean_charges_e": {"Zr": 1.82, "Pd": -0.44, "Ga": 0.62}, "charges_of_unlike_sites_e": {"Pd1": -0.53, "Pd2": -0.33, "Pd3": -0.47}, "mean_basin_volumes_Å3": {"Zr": 12.5, "Pd": 18.0, "Ga": 11.7}}, "ground_state": {"method": "r²SCAN", "program": "our DFT code", "energy_above_hull_meV_per_atom": 52, "magnetic_order": "none"}, "run_times": {"this_property": ["Our DFT code, r²SCAN single point with Bader charges (10 atoms, 576 k-points): 33 s on 4 vCPUs (Intel Xeon)."]}}